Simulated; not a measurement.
{"material": "AlN with Sc on 16.7% of the cation sites, stress-free", "wanted": "its permittivity, stiffness and piezoelectric constants", "series": ["AlN with n Sc on cation sites, in a cell of 48 formula units, stress-free: the number n changes", "AlN with 8 X on cation sites, in a cell of 48 formula units, stress-free: the element X changes", "AlN with 8 Sc on cation sites, in a cell of 48 formula units, stress-free: the dopants' arrangement changes"], "method": "Plane-wave PAW DFT in our DFT code, at 0 K, in a neutral periodic cell of 48 formula units, Al40Sc8N48, with a smooth cutoff centred at 570 eV (510 in HSE06). Structures were searched with the learned potential PET-MAD, and relaxed on the forces of r²SCAN+rVV10. The cations are in one fixed quasi-random arrangement. The cell's a and c are relaxed, and it keeps its hexagonal shape. Values in r²SCAN, PBEsol, LDA and HSE06 are each relaxed again in that functional, on its own lattice. Gaps are between the last filled and the first empty level on four k-points that include Γ, after a search for lower electronic states. Optical permittivities and Born charges are by perturbation theory, on k-points that our DFT code refines. The ions' harmonic response, the stiffness and the Berry phases are by finite differences on the k-point (¼, ¼, ¼), and in HSE06 on those four points.", "definitions": "Permittivities are relative and at fixed strain, stiffnesses are at fixed field, and piezoelectric constants are the proper ones. All are those of one domain, with no part from moving walls, hopping defects or a change of phase. Axis 3 is c, from a cation to the anion that it bonds along c, and the tensors are averaged about it. d33f = e33/C33 and e31f = e31 − e33·C13/C33 are a clamped film's, kt² = e33²/(e33² + ε₀·ε33·C33), and the sound speed is the longitudinal one at open circuit. The effective polar frequency is that at which one vibration with all the Born charges' strength would give the ions' part of the permittivity. The shifts are means along axis 3, for a field or a strain along it, and linearity is tested only there. Coordinations are Hoppe's effective ones.", "known_errors": ["Mean errors of r²SCAN+rVV10 against measurements at room temperature, with marks that were set beforehand: undoped wurtzites' stiffness, 5% on 15 values (mark 10%); undoped wurtzites' piezoelectric constants, 17% on 6 values (mark 20%); undoped wurtzites' static permittivity, 8% on 5 values (mark 15%); AlScN's stiffness, 5% on 14 values (mark 10%) and 8% on 6 changes with doping (mark 50%); AlScN's piezoelectric constants e, 10% on 11 values (mark 20%) and 22% on 2 changes with doping (mark 50%); AlScN's piezoelectric constants d, 13% on 7 values (mark 30%); d33 in wurtzite alloys other than AlScN, 57% on 4 values (mark 30%), which misses; their gain in d33, 37% on 6 changes with doping (mark 50%); AlN alloys' coupling, 36% on 7 values (mark 30%) and 65% on 2 changes with doping (mark 50%), which misses; AlN alloys' sound speed, 6% on 5 values (mark 7%) and 20% on 3 changes with doping (mark 50%); AlN alloys' static permittivity, 19% on 8 values (mark 20%); wurtzites' optical permittivity, 12% on 11 values (mark 10%) and 37% on 5 changes with doping (mark 50%), which misses.", "For AlN and its alloys alone, the sizes were off by these amounts: static permittivity −35 to +15% (9 values); constants e −13 to +24% (14 values); constants d −22 to +28% (9 values); coupling −4 to +94% (7 values); stiffness −16 to +14% (19 values); optical permittivity −6 to −3% (3 values).", "Most alloys' measured values are films' or resonators', and laboratories differ by up to about half, so that error may not all be the method's. Strained films, GaN's piezoelectric constants and hosts other than AlN, GaN and ZnO weren't checked against measurements.", "Against denser k-meshes, in three alloys, the semilocal permittivities, stiffnesses and e33 moved by 0.2% at most, and the shears' e by under 2%.", "In 8 polar cells VASP, along our DFT code's patterns of shifts, differed on average by 12.6% in the ions' part of ε33, 1.2% in e33 and 0.3% in C33.", "In 12 nitride alloys, the standard deviation between two or three quasi-random arrangements was 0 to 8% in e33, 1 to 12% in d33f and 0 to 5% in ε33."], "phases": {"wurtzite": {"static_permittivity_33": {"r²SCAN+rVV10": 10.92, "r²SCAN": 10.94, "PBEsol": 11.66, "LDA": 11.41, "HSE06": 10.86}, "static_permittivity_11": {"r²SCAN+rVV10": 8.61, "r²SCAN": 8.64, "PBEsol": 9.14, "LDA": 8.95, "HSE06": 8.5}, "optical_permittivity_33": {"r²SCAN+rVV10": 4.81, "r²SCAN": 4.79, "PBEsol": 5.25, "LDA": 5.17, "HSE06": 4.64}, "optical_permittivity_11": {"r²SCAN+rVV10": 4.59, "r²SCAN": 4.58, "PBEsol": 4.98, "LDA": 4.91, "HSE06": 4.44}, "e33_C_per_m2": {"r²SCAN+rVV10": 1.99, "r²SCAN": 1.92, "PBEsol": 2.08, "LDA": 2.18, "HSE06": 2.01}, "e31_C_per_m2": {"r²SCAN+rVV10": -0.69, "r²SCAN": -0.66, "PBEsol": -0.72, "LDA": -0.75, "HSE06": -0.69}, "e15_C_per_m2": {"r²SCAN+rVV10": -0.29, "r²SCAN": -0.27, "PBEsol": -0.3, "LDA": -0.32, "HSE06": -0.28}, "d33_pm_per_V": {"r²SCAN+rVV10": 10.5, "r²SCAN": 9.9, "PBEsol": 12.5, "LDA": 12.9, "HSE06": 10.7}, "d31_pm_per_V": {"r²SCAN+rVV10": -4.0, "r²SCAN": -3.8, "PBEsol": -4.8, "LDA": -4.9, "HSE06": -4.1}, "d15_pm_per_V": {"r²SCAN+rVV10": -2.6, "r²SCAN": -2.4, "PBEsol": -3.0, "LDA": -3.0, "HSE06": -2.5}, "d33f_pm_per_V": {"r²SCAN+rVV10": 6.98, "r²SCAN": 6.71, "PBEsol": 7.99, "LDA": 8.1, "HSE06": 7.11}, "e31f_C_per_m2": {"r²SCAN+rVV10": -1.57, "r²SCAN": -1.48, "PBEsol": -1.7, "LDA": -1.82, "HSE06": -1.58}, "thickness_coupling_kt2_percent": {"r²SCAN+rVV10": 12.6, "r²SCAN": 11.8, "PBEsol": 13.8, "LDA": 14.9, "HSE06": 12.9}, "C33_GPa": {"r²SCAN+rVV10": 285, "r²SCAN": 287, "PBEsol": 260, "LDA": 269, "HSE06": 283}, "C11_GPa": {"r²SCAN+rVV10": 353, "r²SCAN": 352, "PBEsol": 330, "LDA": 346, "HSE06": 354}, "C12_GPa": {"r²SCAN+rVV10": 147, "r²SCAN": 144, "PBEsol": 143, "LDA": 152, "HSE06": 147}, "C13_GPa": {"r²SCAN+rVV10": 125, "r²SCAN": 122, "PBEsol": 124, "LDA": 131, "HSE06": 126}, "C44_GPa": {"r²SCAN+rVV10": 111, "r²SCAN": 111, "PBEsol": 102, "LDA": 106, "HSE06": 112}, "sound_speed_along_c_km_per_s": {"r²SCAN+rVV10": 9.89, "r²SCAN": 9.89, "PBEsol": 9.53, "LDA": 9.63, "HSE06": 9.86}, "gap_eV": {"r²SCAN+rVV10": 4.26, "r²SCAN": 4.28, "PBEsol": 3.74, "LDA": 3.73, "HSE06": 5.18}, "lattice_constants_A": {"r²SCAN+rVV10": [3.18, 4.997], "r²SCAN": [3.184, 5.007], "PBEsol": [3.187, 4.997], "LDA": [3.163, 4.953], "HSE06": [3.182, 4.993]}, "what_explains_them_in_r²SCAN+rVV10": {"c_over_a": 1.571, "mean_u": 0.3872, "least_and_most_buckling_of_a_column_A": [0.35, 0.62], "volume_per_cation_site_A3": 21.88, "density_g_per_cm3": 3.338, "by_element": {"Al": {"coordination": 4.0, "bond_A": 1.898, "bader_charge_e": 2.5, "born_charge_11_33_e": [2.58, 2.72], "shift_against_N_pm_per_MV_per_cm": 0.23, "shift_against_N_pm_per_percent_of_strain": 0.95}, "Sc": {"coordination": 4.0, "bond_A": 2.064, "bader_charge_e": 1.89, "born_charge_11_33_e": [2.96, 3.23], "shift_against_N_pm_per_MV_per_cm": 0.39, "shift_against_N_pm_per_percent_of_strain": 2.4}, "N": {"coordination": 3.9, "bond_A": 1.915, "bader_charge_e": -2.4, "born_charge_11_33_e": [-2.64, -2.8]}}, "largest_shear_stress_that_the_held_shape_leaves_GPa": 0.3, "effective_polar_frequency_11_33_per_cm": [644, 553], "ions'_part_of_the_permittivity_33": {"linear": 6.11, "between fields of ±1 MV/cm": 6.11}, "with_the_ions_clamped": {"e33_C_per_m2": -0.49, "C33_GPa": 414}, "ions'_part_of_e33_C_per_m2": {"linear": 2.48, "between strains of ±0.5%": 2.48}}}}, "changes": {"from": "AlN, stress-free", "the wurtzite phase's static permittivity along c": {"r²SCAN+rVV10": 1.77, "r²SCAN": 1.77, "PBEsol": 1.87, "LDA": 1.88, "HSE06": 1.71, "methods_agree_on_the_sign": "yes"}, "the wurtzite phase's e33, in C/m²": {"r²SCAN+rVV10": 0.48, "r²SCAN": 0.46, "PBEsol": 0.49, "LDA": 0.54, "HSE06": 0.48, "methods_agree_on_the_sign": "yes"}, "the wurtzite phase's d33 with its plane clamped, in pm/V": {"r²SCAN+rVV10": 3.06, "r²SCAN": 2.9, "PBEsol": 3.51, "LDA": 3.67, "HSE06": 3.09, "methods_agree_on_the_sign": "yes"}, "the wurtzite phase's thickness coupling kt², in %": {"r²SCAN+rVV10": 5.8, "r²SCAN": 5.4, "PBEsol": 6.2, "LDA": 7.0, "HSE06": 5.8, "methods_agree_on_the_sign": "yes"}, "the wurtzite phase's C33, in GPa": {"r²SCAN+rVV10": -99, "r²SCAN": -97, "PBEsol": -94, "LDA": -102, "HSE06": -98, "methods_agree_on_the_sign": "yes"}}, "r²SCAN+rVV10_structure_of_the_wurtzite_phase": {"cell_A": [[9.54, 0.0, 0.0], [0.0, 11.016, 0.0], [0.0, 0.0, 9.993]], "fractional_positions": {"Al": "0.0019 0.0007 0.0009; 0.1644 0.2480 0.9997; 0.9991 0.1635 0.2508; 0.1618 0.4107 0.2493; 0.9953 0.0004 0.5015; 0.1604 0.2499 0.5010; 0.9983 0.1665 0.7505; 0.1621 0.4121 0.7526; 0.0051 0.5025 0.9980; 0.1610 0.7534 0.0017; 0.0025 0.6710 0.2513; 0.1600 0.9209 0.2490; 0.9962 0.4995 0.5046; 0.1583 0.7545 0.5013; 0.9974 0.6673 0.7503; 0.1611 0.9204 0.7532; 0.3298 0.9997 0.0028; 0.4994 0.2505 0.0033; 0.3306 0.1709 0.2480; 0.5039 0.4064 0.2522; 0.5039 0.2454 0.4983; 0.3308 0.1624 0.7526; 0.3311 0.4933 0.0091; 0.4987 0.7519 0.9987; 0.5032 0.9230 0.2525; 0.5071 0.7532 0.5048; 0.4994 0.9189 0.7500; 0.8344 0.2501 0.9981; 0.6689 0.1625 0.2534; 0.6727 0.9988 0.5034; 0.8338 0.2497 0.5034; 0.6685 0.1661 0.7480; 0.8378 0.4176 0.7536; 0.6648 0.4992 0.9978; 0.8408 0.7499 0.9991; 0.8374 0.9189 0.2529; 0.6741 0.5005 0.5062; 0.8349 0.7498 0.5037; 0.6737 0.6708 0.7527; 0.8389 0.9154 0.7490", "Sc": "0.3313 0.0011 0.4918; 0.5014 0.4106 0.7450; 0.3301 0.6710 0.2389; 0.3299 0.4967 0.4849; 0.3295 0.6694 0.7483; 0.6684 0.0003 0.9928; 0.8374 0.4145 0.2443; 0.6685 0.6702 0.2449", "N": "0.9987 0.0029 0.1908; 0.1616 0.2472 0.1896; 0.9971 0.1646 0.4427; 0.1458 0.4091 0.4372; 0.9987 0.0035 0.6916; 0.1647 0.2470 0.6933; 0.9992 0.1659 0.9406; 0.1667 0.4134 0.9437; 0.0152 0.5101 0.1861; 0.1534 0.7618 0.1888; 0.9983 0.6642 0.4431; 0.1496 0.9142 0.4371; 0.0013 0.5002 0.6961; 0.1506 0.7597 0.6907; 0.0022 0.6656 0.9393; 0.1658 0.9184 0.9441; 0.3315 0.0029 0.1994; 0.5026 0.2429 0.1937; 0.3306 0.1830 0.4366; 0.5190 0.4092 0.4454; 0.3294 0.9976 0.6996; 0.4984 0.2311 0.6864; 0.3328 0.1664 0.9452; 0.4966 0.4161 0.9520; 0.3339 0.4820 0.2043; 0.5007 0.7675 0.1844; 0.3329 0.6835 0.4531; 0.5153 0.9139 0.4419; 0.3200 0.4928 0.6903; 0.5138 0.7563 0.6942; 0.3299 0.6626 0.9647; 0.4860 0.9126 0.9381; 0.6700 0.9998 0.2004; 0.8335 0.2358 0.1874; 0.6707 0.1636 0.4448; 0.8341 0.4155 0.4527; 0.6708 0.9992 0.6988; 0.8337 0.2515 0.6944; 0.6658 0.1811 0.9361; 0.8367 0.4184 0.9478; 0.6552 0.4934 0.1850; 0.8473 0.7581 0.1882; 0.6692 0.6653 0.4530; 0.8344 0.9148 0.4450; 0.6804 0.5070 0.6966; 0.8361 0.7514 0.6934; 0.6687 0.6685 0.9470; 0.8484 0.9106 0.9371"}}, "run_times": ["one phase's search with PET-MAD, and its r²SCAN+rVV10 relaxations in our DFT code (96 atoms): 142 s on 4 vCPUs (AMD EPYC).", "one phase's search with PET-MAD, and its r²SCAN+rVV10 relaxations in our DFT code (96 atoms): 111 s on 8 vCPUs (AMD EPYC).", "r²SCAN+rVV10 relaxations and responses to fields and strains, for 1 phase, in our DFT code (96 atoms): 790 s on 8 vCPUs (AMD EPYC).", "the phases relaxed again in r²SCAN, in our DFT code, with steps from PET-MAD (96 atoms): 39 s on 4 vCPUs (AMD EPYC).", "r²SCAN relaxations and responses to fields and strains, for 1 phase, in our DFT code (96 atoms): 524 s on 8 vCPUs (AMD EPYC).", "the phases relaxed again in PBEsol, in our DFT code, with steps from PET-MAD (96 atoms): 28 s on 4 vCPUs (AMD EPYC).", "PBEsol relaxations and responses to fields and strains, for 1 phase, in our DFT code (96 atoms): 323 s on 8 vCPUs (AMD EPYC).", "the phases relaxed again in LDA, in our DFT code, with steps from PET-MAD (96 atoms): 34 s on 4 vCPUs (AMD EPYC).", "LDA relaxations and responses to fields and strains, for 1 phase, in our DFT code (96 atoms): 266 s on 8 vCPUs (AMD EPYC).", "HSE06 relaxations and responses to fields and strains, for 1 phase, in our DFT code (96 atoms): 113 s on one H200."]}